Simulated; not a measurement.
{"formula": "MgW0.25Mo0.75O4", "space_group": "P2/c", "property": "random alloy", "of": {"alloy": "MgW1-xMoxO4", "x": 0.75}, "method": {"name": "r²SCAN on a special quasirandom cell of 120 atoms, at 0 K and without the entropy of mixing; the gap is HSE06's without spin–orbit coupling, self-consistent on one k-point, plus what a dense mesh adds in the end members, and with degenerate band edges averaged", "program": "The DFT code, and icet 4.0 for the arrangement", "known_error": "In our tests on 35 oxides of early transition metals to which it gave over 4 eV, HSE06's gap was always wider than the measured one, mostly an edge of absorption, by 1.0 eV on average; in 15 alloys, mostly of tetrahedral semiconductors, its bowing was 0.2 eV off on average."}, "notes": ["A point with no name holds a band edge of an end member, and in the alloy may lie on a valley's slope.", "In our tests two codes' mixing energies differed by up to 1.3 meV per atom, which here would be 0.04 eV in the interaction parameter.", "The distances are means over each shared site's 4 nearest atoms.", "The formation energy is relative to hcp Mg, bcc Mo, bcc W and O₂ molecules.", "Coordinates of k are in the reciprocal axes of the conventional cell."], "caution": "Some of these results are doubtful; see the notes after them.", "structure": {"cell": {"a": 4.689, "b": 5.696, "c": 4.895, "beta": 90.12}, "sites": [["Mg", "2e", 0, 0.1754, 0.25], [{"W": 0.25, "Mo": 0.75}, "2f", 0.5, 0.6877, 0.25], ["O", "4g", 0.2436, 0.122, 0.5981], ["O", "4g", 0.2837, 0.3929, 0.0603]], "relaxed_in": "r²SCAN", "starting_structure": "one between the relaxed MgWO4 and MgMoO4, both begun in the structure of MgWO4, which is a measured one from the Crystallography Open Database"}, "values": {"band_gap_eV": 4.07, "band_gap_with_spin_orbit_eV": 4.07, "gap_type": null, "valence_top_at": "zone-boundary point k = (0.5, 0, 0)", "conduction_bottom_at": "zone-boundary point k = (0, 0.5, 0)", "least_direct_gap_eV": 4.07, "gaps_to_the_conduction_edge_at_other_points_eV": {"near k = (0, 0.34, 0)": 4.14, "near k = (0.26, 0.36, −0.25)": 4.31, "near k = (0.5, 0.44, 0)": 4.31, "near k = (0.4, 0.29, 0.11)": 4.33, "Γ": 4.42}, "bowing_at_this_x_eV": 0.66, "end_members_gaps_in_this_structure_eV": {"MgWO4": 4.87, "MgMoO4": 3.95}, "mixing_energy_meV_per_atom": -0.1, "interaction_parameter_eV_per_shared_site": -0.003, "formation_energy_eV_per_atom": -2.528, "density_g_per_cm3": 5.24, "volume_Å3_per_atom": 10.89, "volume_above_vegards_law_percent": 0.0, "mean_nearest_neighbour_distances_Å": {"W–O": 1.85, "Mo–O": 1.83}}, "ground_state": {"method": "r²SCAN", "program": "dft", "energy_above_hull_meV_per_atom": 5}, "notes_on_the_results": {"notes": ["The direct and indirect gaps are too close to tell which is the smaller.", "Among measured and predicted phases the hull is of MgMoO4 (C2/m) and MgWO4 (P2/c), and lies 5 meV per atom below the end members in this structure, from which the mixing energy is taken.", "The structure is the supercell's average, in MgWO4's symmetry, and the atoms lie up to 0.04 Å from its sites. A learned potential took the relaxation's first steps, and DFT finished it."]}, "run_times": {"this_property": ["r²SCAN single point, 3 runs (12 atoms): from 8 s (300 k-points) to 19 s (72 k-points, spin-polarised) on 4 vCPUs, summing to 39 s.", "r²SCAN relaxation (12 atoms, 72 k-points, 7 steps): 10 s on 4 vCPUs (Intel Xeon 6975P-C).", "r²SCAN single point with band energies, 3 runs (12 atoms, 72 k-points): from 5 s (bands at 30 k-points) to 30 s (bands at 163 k-points) on 4 vCPUs, summing to 40 s.", "r²SCAN+SOC single point with band energies (12 atoms, 48 k-points, bands at 14 k-points): 18 s on 4 vCPUs (Intel Xeon Platinum 8488C).", "The learned potential PET-MAD, first guess at the structure, which DFT may not use (12 atoms): 16 s on 4 vCPUs (AMD EPYC).", "r²SCAN single point, 4 runs (12 atoms): from 7 s (80 k-points) to 16 s (300 k-points) on 4 vCPUs, summing to 48 s.", "r²SCAN relaxation (12 atoms, 72 k-points, 6 steps): 18 s on 4 vCPUs (Intel Xeon).", "r²SCAN relaxation (120 atoms, 2×2×2 k-mesh, 5 steps): 1.7 min on 16 vCPUs (Intel Xeon).", "r²SCAN single point with band energies, 2 runs: 9 s (12 atoms, 72 k-points, bands at 139 k-points) and 69 s (120 atoms, 1 k-point, bands at 10 k-points) on 16 vCPUs (Intel Xeon).", "r²SCAN single point with band energies, 4 runs (12 atoms): from 6 s (10 k-points, bands at 8 k-points) to 10 s (72 k-points, bands at 20 k-points) on 4 vCPUs (Intel Xeon), summing to 31 s.", "The learned potential PET-MAD, relaxations of the shaken end members, with the choice of their supercell (120 atoms): 64 s on 4 vCPUs (AMD EPYC).", "HSE06 single point with band energies, 4 runs (12 atoms, bands at 8 k-points): from 11 s (48 k-points) to 20 s (72 k-points) on 16 vCPUs (Intel Xeon), summing to 62 s.", "icet and the learned potential PET-MAD, search for a special quasirandom structure, and its relaxation to start DFT from (120 atoms): 29 s on 4 vCPUs (AMD EPYC).", "r²SCAN+SOC single point with band energies, 2 runs (12 atoms, 10 k-points, bands at 8 k-points): 12 to 13 s each on 4 vCPUs (Intel Xeon).", "HSE06 single point with unfolded bands (120 atoms, 1 k-point, bands at 8 k-points): 50 min on 16 vCPUs (Intel Xeon).", "Together these used 15 vCPU-hours.", "Of these, the runs added for a random alloy's supercell (methods run: r²SCAN, a learned potential, HSE06, r²SCAN+SOC) used 15 vCPU-hours.", "A calculation may also rest on runs that weren't added for it.", "Its runs, timed or not, include those on its pure end members."]}}